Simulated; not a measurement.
{"series": "added X (3.0 per nm², or 1/4 for each (1×1) cell of the unreconstructed face), on bare Au(100)", "what_changes": "the halogen X", "about": "These values are gathered from the members' own records, and the series may have further members that aren't given here. A pair of members is compared in the methods that have both. The methods disagree on it if two put it in opposite orders, each by more than any stated margin, and it's otherwise too close to tell if one is within that margin. Signs are counted likewise. A percentage is null where the mean size is within the margin. Agreement between methods doesn't show that they're right.", "quantities": [{"quantity": "the mean energy of 1/2 X₂(g) → X(surface), in eV", "methods_and_checks": ["r²SCAN+rVV10, on the lowest structures that a search on learned potentials and DFT's relaxations found. A mean or a change counts from the starting surface. RPBE and rev-vdW-DF2 are single points on the r²SCAN+rVV10 structures and lattice, and of those only rev-vdW-DF2 has dispersion. The cell keeps the untreated lattice, so a modified layer can be strained. Energies have no zero-point, thermal or spin–orbit terms, and none is a barrier. Against measurements, r²SCAN+rVV10 overbound atoms on metals by a mean 12% of their bonds (28% for halogens), where RPBE erred by 5%, and its shifts of levels were off by 38%. Both missed our marks."], "members": [{"member": "F", "note": "The added atoms lie on the surface, and break none of its back bonds.", "r²SCAN+rVV10": -2.26, "RPBE": -1.68, "rev-vdW-DF2": -2.0}, {"member": "Cl", "note": "The added atoms lie on the surface, and break none of its back bonds.", "r²SCAN+rVV10": -1.6, "RPBE": -0.84, "rev-vdW-DF2": -1.31}, {"member": "Br", "note": "The added atoms lie on the surface, and break none of its back bonds.", "r²SCAN+rVV10": -1.57, "RPBE": -0.77, "rev-vdW-DF2": -1.28}, {"member": "I", "note": "The added atoms lie on the surface, and break none of its back bonds.", "r²SCAN+rVV10": -1.55, "RPBE": -0.72, "rev-vdW-DF2": -1.29}], "agreement": {"margin": 0.03, "all methods": {"on_each_member's_sign": {"agree": 4, "disagree": 0}, "on_each_pair's_order": {"agree": 3, "disagree": 0, "too_close_to_tell": 3}}, "RPBE against r²SCAN+rVV10": {"on_each_member's_sign": {"agree": 4, "disagree": 0}, "on_each_pair's_order": {"agree": 4, "disagree": 0, "too_close_to_tell": 2}, "mean_difference": 0.743, "mean_absolute_difference_as_percent_of_the_mean_size": 42.6, "mean_absolute_difference_in_changes_between_members_as_percent_of_their_mean_size": 36.6}, "rev-vdW-DF2 against r²SCAN+rVV10": {"on_each_member's_sign": {"agree": 4, "disagree": 0}, "on_each_pair's_order": {"agree": 3, "disagree": 0, "too_close_to_tell": 3}, "mean_difference": 0.275, "mean_absolute_difference_as_percent_of_the_mean_size": 15.8, "mean_absolute_difference_in_changes_between_members_as_percent_of_their_mean_size": 5.6}}}, {"quantity": "the change of the work function, in eV", "methods_and_checks": ["r²SCAN+rVV10, on the lowest structures that a search on learned potentials and DFT's relaxations found. A mean or a change counts from the starting surface. RPBE and rev-vdW-DF2 are single points on the r²SCAN+rVV10 structures and lattice, and of those only rev-vdW-DF2 has dispersion. The cell keeps the untreated lattice, so a modified layer can be strained. Energies have no zero-point, thermal or spin–orbit terms, and none is a barrier. Against measurements, r²SCAN+rVV10 overbound atoms on metals by a mean 12% of their bonds (28% for halogens), where RPBE erred by 5%, and its shifts of levels were off by 38%. Both missed our marks."], "members": [{"member": "F", "r²SCAN+rVV10": 1.03, "RPBE": 0.99, "rev-vdW-DF2": 0.97}, {"member": "Cl", "r²SCAN+rVV10": 0.71, "RPBE": 0.71, "rev-vdW-DF2": 0.61}, {"member": "Br", "r²SCAN+rVV10": 0.49, "RPBE": 0.47, "rev-vdW-DF2": 0.35}, {"member": "I", "r²SCAN+rVV10": 0.03, "RPBE": 0.05, "rev-vdW-DF2": -0.11}], "agreement": {"margin": 0.03, "all methods": {"on_each_member's_sign": {"agree": 3, "disagree": 1}, "on_each_pair's_order": {"agree": 6, "disagree": 0}}, "RPBE against r²SCAN+rVV10": {"on_each_member's_sign": {"agree": 3, "disagree": 0, "too_close_to_tell": 1}, "on_each_pair's_order": {"agree": 6, "disagree": 0}, "mean_difference": -0.01, "mean_absolute_difference_as_percent_of_the_mean_size": 3.5, "mean_absolute_difference_in_changes_between_members_as_percent_of_their_mean_size": 6.2}, "rev-vdW-DF2 against r²SCAN+rVV10": {"on_each_member's_sign": {"agree": 3, "disagree": 0, "too_close_to_tell": 1}, "on_each_pair's_order": {"agree": 6, "disagree": 0}, "mean_difference": -0.11, "mean_absolute_difference_as_percent_of_the_mean_size": 19.5, "mean_absolute_difference_in_changes_between_members_as_percent_of_their_mean_size": 8.7}}}, {"quantity": "the energy to take off Au(g), in eV", "methods_and_checks": ["r²SCAN+rVV10. Each value is one local removal from the lowest structure that a search found, with ligands from within 5 Å. What stays behind was only relaxed, so a value is an upper bound, and can jump by several eV between members with the atom that was within reach and how well its hole heals. All the methods share those structures, so their agreement doesn't make such a jump a trend in etching. None has been checked against a measurement. RPBE and rev-vdW-DF2 are single points on the r²SCAN+rVV10 structures and lattice, and of those only rev-vdW-DF2 has dispersion. The cell keeps the untreated lattice, so a modified layer can be strained. Energies have no zero-point, thermal or spin–orbit terms, and none is a barrier."], "members": [{"member": "F", "note": "Bonds cut: 7 Au–Au and 1 Au–F.", "r²SCAN+rVV10": 4.31, "RPBE": 2.74, "rev-vdW-DF2": 3.82}, {"member": "Cl", "note": "Bonds cut: 7 Au–Au and 1 Au–Cl.", "r²SCAN+rVV10": 4.24, "RPBE": 2.56, "rev-vdW-DF2": 3.69}, {"member": "Br", "note": "Bonds cut: 7 Au–Au and 1 Au–Br.", "r²SCAN+rVV10": 4.16, "RPBE": 2.52, "rev-vdW-DF2": 3.62}, {"member": "I", "note": "Bonds cut: 7 Au–Au and 1 Au–I.", "r²SCAN+rVV10": 3.85, "RPBE": 2.34, "rev-vdW-DF2": 3.36}], "agreement": {"margin": 0.03, "all methods": {"on_each_member's_sign": {"agree": 4, "disagree": 0}, "on_each_pair's_order": {"agree": 6, "disagree": 0}}, "RPBE against r²SCAN+rVV10": {"on_each_member's_sign": {"agree": 4, "disagree": 0}, "on_each_pair's_order": {"agree": 6, "disagree": 0}, "mean_difference": -1.6, "mean_absolute_difference_as_percent_of_the_mean_size": 38.6, "mean_absolute_difference_in_changes_between_members_as_percent_of_their_mean_size": 39.7}, "rev-vdW-DF2 against r²SCAN+rVV10": {"on_each_member's_sign": {"agree": 4, "disagree": 0}, "on_each_pair's_order": {"agree": 6, "disagree": 0}, "mean_difference": -0.518, "mean_absolute_difference_as_percent_of_the_mean_size": 12.5, "mean_absolute_difference_in_changes_between_members_as_percent_of_their_mean_size": 15.8}}}, {"quantity": "the energy to take off AuX(g), in eV", "methods_and_checks": ["r²SCAN+rVV10. Each value is one local removal from the lowest structure that a search found, with ligands from within 5 Å. What stays behind was only relaxed, so a value is an upper bound, and can jump by several eV between members with the atom that was within reach and how well its hole heals. All the methods share those structures, so their agreement doesn't make such a jump a trend in etching. None has been checked against a measurement. RPBE and rev-vdW-DF2 are single points on the r²SCAN+rVV10 structures and lattice, and of those only rev-vdW-DF2 has dispersion. The cell keeps the untreated lattice, so a modified layer can be strained. Energies have no zero-point, thermal or spin–orbit terms, and none is a barrier."], "members": [{"member": "F", "note": "Bonds cut: 7 Au–Au and 1 Au–F. It had 1 of its 1 ligand already.", "r²SCAN+rVV10": 4.11, "RPBE": 2.25, "rev-vdW-DF2": 3.49}, {"member": "Cl", "note": "Bonds cut: 7 Au–Au and 1 Au–Cl. It had 1 of its 1 ligand already.", "r²SCAN+rVV10": 3.94, "RPBE": 1.85, "rev-vdW-DF2": 3.32}, {"member": "Br", "note": "Bonds cut: 7 Au–Au and 1 Au–Br. It had 1 of its 1 ligand already.", "r²SCAN+rVV10": 3.96, "RPBE": 1.81, "rev-vdW-DF2": 3.34}, {"member": "I", "note": "Bonds cut: 7 Au–Au and 1 Au–I. It had 1 of its 1 ligand already.", "r²SCAN+rVV10": 3.84, "RPBE": 1.79, "rev-vdW-DF2": 3.25}], "agreement": {"margin": 0.03, "all methods": {"on_each_member's_sign": {"agree": 4, "disagree": 0}, "on_each_pair's_order": {"agree": 4, "disagree": 0, "too_close_to_tell": 2}}, "RPBE against r²SCAN+rVV10": {"on_each_member's_sign": {"agree": 4, "disagree": 0}, "on_each_pair's_order": {"agree": 4, "disagree": 0, "too_close_to_tell": 2}, "mean_difference": -2.04, "mean_absolute_difference_as_percent_of_the_mean_size": 51.4, "mean_absolute_difference_in_changes_between_members_as_percent_of_their_mean_size": 109.6}, "rev-vdW-DF2 against r²SCAN+rVV10": {"on_each_member's_sign": {"agree": 4, "disagree": 0}, "on_each_pair's_order": {"agree": 5, "disagree": 0, "too_close_to_tell": 1}, "mean_difference": -0.613, "mean_absolute_difference_as_percent_of_the_mean_size": 15.5, "mean_absolute_difference_in_changes_between_members_as_percent_of_their_mean_size": 10.8}}}]}